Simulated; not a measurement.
{"material": "Ru(0001) on C(111) (diamond structure)", "family": "metal films on covalent crystals", "design": {"metal": "Ru(0001)", "substrate": "diamond(111)"}, "interface": "Ru(0001) on C(111) (diamond structure)", "metal_structure": "hcp", "model": "A clean film on a clean face, at 0 K. It is strained to a common cell with at least six of its atoms to a layer, and never to a smaller one or a multiple of that, even where the two lattices match, so it usually meets the face at many different sites. The work of adhesion is the work to part them, or twice the metal's surface energy if that is less. The contact angle follows from it by the Young–Dupré equation.", "method": "r²SCAN+rVV10 with PAW at 450 eV, in the DFT code. The learned potential PET-MAD searched for the face's reconstruction and the film's placing, and DFT relaxed the lowest that it found, with the ceramic's lower half held and the film's outer layers rigid. There is no dipole correction. The ceramic's surface energy is for a slab 32 Å thick, with four times the layers of the one under the film and all its atoms free, by r²SCAN+rVV10, with its own PAW datasets and a smooth cutoff centred on 450 eV, with a dipole correction and 0.05 eV of smearing. A slab half as thick gives the same within 1%. Each material's crystal, the ceramic's surface energy, the metal's and an insulator's band edges were calculated once beforehand, and aren't among this design's timed runs. The crystals and edges are from the DFT code, and a surface energy whose method isn't given above is from the DFT code.", "check_against_measurements": {"summary": "This method failed its check. The work of adhesion was compared with published wetting, mostly read at second hand. Nearly all is of liquid drops, whose works were divided by 0.78, the median ratio of the liquids' measured tensions to the calculated surface energies. On 27 pairs, changes were 0.65 J/m² off, where 0.45 was allowed and predicting none gives 0.61, and the values were 0.7 J/m² too high on average, perhaps because the measured faces were oxidised. Changes of metal on one crystal were 0.44 off, against 0.70, and changes of crystal 0.92, against 0.36. The angle was not scored, and the height and the barrier are unchecked. Only six of the listed crystals were compared, and no film of Sb, Bi or a compound.", "properties": {}}, "known_limit": "The work to part is the strained film's, while the metal's surface energy is the unstrained one. The contact angle, the cap on the work of adhesion and any interface energy therefore mix the two, and may be biased where the strain changes the film's area by over 5%, as it does in this cell. The size of that bias wasn't calculated.", "caution": "Some of these results are doubtful; see the notes after them.", "work_of_adhesion_J_per_m2": 2.78, "work_to_part_J_per_m2": 2.78, "work_to_part_before_sides_relax_J_per_m2": 3.59, "work_to_part_by_PET_MAD_J_per_m2": 1.94, "given_back_as_sides_relax_J_per_m2": {"film": 0.15, "ceramic": 0.67}, "contact_angle_degrees": 98, "metal_surface_energy_J_per_m2": 3.24, "ceramic_surface_energy_mean_of_both_faces_J_per_m2": 4.15, "first_layer_above_highest_ceramic_atom_angstrom": 1.97, "first_layer_to_nearest_ceramic_atom": {"Ru–C": {"least_angstrom": 2.08, "mean_angstrom": 2.29, "film_atoms": 13, "film_atoms_near_the_least": 10, "near_means_within_angstrom": 0.35}}, "in_the_top_angstrom_of_a_cell_of_the_bare_face": "4 C", "area_angstrom2": 87.7, "film_principal_strains": [0.0355, 0.0355], "angle_as_laid_between_film_shortest_in_plane_bond_and_face_shortest_repeat_degrees": 13.9, "k_mesh": [3, 3, 1], "electron_barrier_with_HSE06_edges_eV": 4.0, "ceramic_HSE06_gap_on_its_mesh_eV": 5.34, "barrier_range_over_the_middle_atoms_eV": 0.34, "barrier_definition": "The bulk's HSE06 conduction edge, lined up on the electrostatic potential at the slab's middle atoms, less the slab's r²SCAN+rVV10 Fermi level. The range is the span of those atoms' line-ups. That span is between single sites of a thin, relaxed slab, and isn't the mean's error. In 173 test designs the innermost atoms alone moved the mean by at most about 0.25 eV.", "bulk_HSE06_and_r2SCAN_edges_seconds_on_16_CPUs": 7, "structure_relaxed_by_PET_MAD": {"cell_angstrom": [[5.032, 8.715, 0.0], [-10.064, 0.0, 0.0], [0.0, 0.0, 26.555]], "elements": ["C", "C", "C", "C", "C", "C", "C", "C", "C", "C", "C", "C", "C", "C", "C", "C", "C", "C", "C", "C", "C", "C", "C", "C", "C", "C", "C", "C", "C", "C", "C", "C", "C", "C", "C", "C", "C", "C", "C", "C", "C", "C", "C", "C", "C", "C", "C", "C", "C", "C", "C", "C", "C", "C", "C", "C", "C", "C", "C", "C", "C", "C", "C", "C", "C", "C", "C", "C", "C", "C", "C", "C", "C", "C", "C", "C", "C", "C", "C", "C", "C", "C", "C", "C", "C", "C", "C", "C", "C", "C", "C", "C", "C", "C", "C", "C", "C", "C", "C", "C", "C", "C", "C", "C", "C", "C", "C", "C", "C", "C", "C", "C", "C", "C", "C", "C", "C", "C", "C", "C", "C", "C", "C", "C", "C", "C", "C", "C", "Ru", "Ru", "Ru", "Ru", "Ru", "Ru", "Ru", "Ru", "Ru", "Ru", "Ru", "Ru", "Ru", "Ru", "Ru", "Ru", "Ru", "Ru", "Ru", "Ru", "Ru", "Ru", "Ru", "Ru", "Ru", "Ru", "Ru", "Ru", "Ru", "Ru", "Ru", "Ru", "Ru", "Ru", "Ru", "Ru", "Ru", "Ru", "Ru", "Ru", "Ru", "Ru", "Ru", "Ru", "Ru", "Ru", "Ru", "Ru", "Ru", "Ru", "Ru", "Ru"], "positions_angstrom": [[-1.944, 1.123, 5.502], [-0.686, 3.302, 5.502], [0.572, 5.48, 5.502], [1.83, 7.659, 5.502], [-6.976, 1.123, 5.502], [-5.718, 3.302, 5.502], [-4.46, 5.48, 5.502], [-3.202, 7.659, 5.502], [-9.395, 1.068, 6.195], [-8.137, 3.247, 6.195], [-6.88, 5.425, 6.195], [-5.622, 7.604, 6.195], [-4.364, 1.068, 6.195], [-3.106, 3.247, 6.195], [-1.848, 5.425, 6.195], [-0.59, 7.604, 6.195], [-3.169, 0.378, 5.5], [-1.911, 2.557, 5.5], [-0.653, 4.736, 5.5], [0.605, 6.915, 5.5], [-8.201, 0.378, 5.5], [-6.943, 2.557, 5.5], [-5.685, 4.736, 5.5], [-4.427, 6.915, 5.5], [-0.758, 0.439, 6.2], [0.5, 2.618, 6.2], [1.758, 4.796, 6.2], [3.016, 6.975, 6.2], [-5.79, 0.439, 6.2], [-4.532, 2.618, 6.2], [-3.274, 4.796, 6.2], [-2.016, 6.975, 6.2], [-3.836, 0.762, 7.734], [-2.578, 2.941, 7.734], [-1.32, 5.12, 7.734], [-0.063, 7.299, 7.734], [-8.868, 0.762, 7.734], [-7.61, 2.941, 7.734], [-6.352, 5.12, 7.734], [-5.094, 7.299, 7.734], [-1.221, 0.705, 7.754], [0.037, 2.884, 7.754], [1.295, 5.063, 7.754], [2.553, 7.242, 7.754], [-6.253, 0.705, 7.754], [-4.995, 2.884, 7.754], [-3.737, 5.063, 7.754], [-2.479, 7.242, 7.754], [-5.032, 0.0, 8.259], [-3.774, 2.179, 8.259], [-2.516, 4.358, 8.259], [-1.258, 6.537, 8.259], [0.0, 0.0, 8.259], [1.258, 2.179, 8.259], [2.516, 4.358, 8.259], [3.774, 6.537, 8.259], [-2.516, 0.0, 8.259], [-1.258, 2.179, 8.259], [-0.0, 4.358, 8.259], [1.258, 6.537, 8.259], [-7.548, 0.0, 8.259], [-6.29, 2.179, 8.259], [-5.032, 4.358, 8.259], [-3.774, 6.537, 8.259], [-5.035, 0.002, 9.91], [-3.779, 2.182, 9.913], [-2.52, 4.36, 9.913], [-1.261, 6.539, 9.912], [-0.003, 0.002, 9.911], [1.254, 2.182, 9.908], [2.514, 4.359, 9.91], [3.772, 6.539, 9.914], [-2.524, 0.005, 9.746], [-1.269, 2.184, 9.739], [-0.009, 4.363, 9.734], [1.254, 6.54, 9.743], [-7.556, 0.007, 9.736], [-6.296, 2.182, 9.743], [-5.039, 4.362, 9.743], [-3.78, 6.539, 9.743], [-2.472, 1.426, 10.321], [-1.211, 3.604, 10.311], [0.052, 5.781, 10.313], [1.308, 7.959, 10.321], [-7.498, 1.425, 10.315], [-6.24, 3.601, 10.322], [-4.982, 5.783, 10.321], [-3.721, 7.96, 10.308], [-0.05, 1.482, 10.34], [1.208, 3.662, 10.334], [2.474, 5.835, 10.347], [3.727, 8.018, 10.348], [-5.08, 1.479, 10.346], [-3.824, 3.661, 10.348], [-2.561, 5.837, 10.35], [-1.31, 8.02, 10.332], [-3.061, 1.792, 12.787], [-1.809, 3.985, 12.739], [-0.548, 6.163, 12.698], [0.677, 8.298, 12.72], [-8.156, 1.787, 12.668], [-6.862, 3.919, 12.784], [-5.617, 6.13, 12.756], [-4.362, 8.332, 12.64], [-0.54, 1.766, 11.833], [0.728, 3.936, 11.817], [1.994, 6.103, 11.843], [3.246, 8.299, 11.852], [-5.541, 1.749, 11.843], [-4.296, 3.935, 11.839], [-3.058, 6.125, 11.857], [-1.789, 8.296, 11.827], [-4.418, 1.101, 12.747], [-3.184, 3.316, 12.78], [-1.902, 5.483, 12.768], [-0.642, 7.634, 12.619], [-9.488, 1.115, 12.697], [-8.243, 3.266, 12.696], [-6.976, 5.444, 12.785], [-5.676, 7.66, 12.723], [-1.971, 1.145, 11.839], [-0.72, 3.328, 11.815], [0.553, 5.491, 11.82], [1.815, 7.664, 11.846], [-6.992, 1.13, 11.841], [-5.744, 3.309, 11.833], [-4.502, 5.497, 11.838], [-3.228, 7.68, 11.82], [-8.88, 2.39, 14.568], [-6.363, 3.236, 14.791], [-8.137, 5.22, 14.754], [-1.87, 1.802, 14.756], [-3.623, 3.758, 14.811], [-5.553, 5.856, 14.829], [2.579, 7.833, 14.856], [-1.052, 4.466, 14.695], [-2.812, 6.436, 14.753], [-4.843, 8.472, 14.621], [-0.14, 7.211, 14.571], [-7.105, 0.45, 14.838], [-4.44, 1.128, 14.826], [-7.535, 2.046, 16.8], [-4.808, 2.703, 16.828], [-6.747, 4.703, 16.832], [-10.204, 1.362, 16.766], [-2.068, 3.354, 16.806], [-4.005, 5.4, 16.82], [-5.927, 7.41, 16.833], [0.601, 4.023, 16.758], [-1.3, 6.065, 16.794], [-3.278, 8.071, 16.802], [1.369, 6.708, 16.801], [-0.535, 8.702, 16.822], [-2.851, 0.686, 16.838], [-9.056, 2.474, 18.927], [-6.346, 3.144, 18.927], [-8.282, 5.156, 18.927], [-1.701, 1.804, 18.927], [-3.637, 3.815, 18.927], [-5.572, 5.826, 18.927], [2.556, 7.837, 18.927], [-0.927, 4.485, 18.927], [-2.863, 6.496, 18.927], [-4.798, 8.508, 18.927], [-0.153, 7.167, 18.927], [-7.12, 0.463, 18.927], [-4.411, 1.133, 18.927], [-7.507, 2.027, 21.055], [-4.798, 2.697, 21.055], [-6.733, 4.709, 21.055], [-10.217, 1.357, 21.055], [-2.088, 3.368, 21.055], [-4.024, 5.379, 21.055], [-5.959, 7.39, 21.055], [0.621, 4.038, 21.055], [-1.314, 6.05, 21.055], [-3.25, 8.061, 21.055], [1.395, 6.72, 21.055], [-0.54, 8.731, 21.055], [-2.863, 0.686, 21.055]]}, "structure_relaxed_by_DFT": {"cell_angstrom": [[5.032, 8.715, 0.0], [-10.064, 0.0, 0.0], [0.0, 0.0, 26.555]], "elements": ["C", "C", "C", "C", "C", "C", "C", "C", "C", "C", "C", "C", "C", "C", "C", "C", "C", "C", "C", "C", "C", "C", "C", "C", "C", "C", "C", "C", "C", "C", "C", "C", "C", "C", "C", "C", "C", "C", "C", "C", "C", "C", "C", "C", "C", "C", "C", "C", "C", "C", "C", "C", "C", "C", "C", "C", "C", "C", "C", "C", "C", "C", "C", "C", "C", "C", "C", "C", "C", "C", "C", "C", "C", "C", "C", "C", "C", "C", "C", "C", "C", "C", "C", "C", "C", "C", "C", "C", "C", "C", "C", "C", "C", "C", "C", "C", "C", "C", "C", "C", "C", "C", "C", "C", "C", "C", "C", "C", "C", "C", "C", "C", "C", "C", "C", "C", "C", "C", "C", "C", "C", "C", "C", "C", "C", "C", "C", "C", "Ru", "Ru", "Ru", "Ru", "Ru", "Ru", "Ru", "Ru", "Ru", "Ru", "Ru", "Ru", "Ru", "Ru", "Ru", "Ru", "Ru", "Ru", "Ru", "Ru", "Ru", "Ru", "Ru", "Ru", "Ru", "Ru", "Ru", "Ru", "Ru", "Ru", "Ru", "Ru", "Ru", "Ru", "Ru", "Ru", "Ru", "Ru", "Ru", "Ru", "Ru", "Ru", "Ru", "Ru", "Ru", "Ru", "Ru", "Ru", "Ru", "Ru", "Ru", "Ru"], "positions_angstrom": [[-1.944, 1.123, 5.502], [-0.686, 3.302, 5.502], [0.572, 5.48, 5.502], [1.83, 7.659, 5.502], [-6.976, 1.123, 5.502], [-5.718, 3.302, 5.502], [-4.46, 5.48, 5.502], [-3.202, 7.659, 5.502], [-9.395, 1.068, 6.195], [-8.137, 3.247, 6.195], [-6.88, 5.425, 6.195], [-5.622, 7.604, 6.195], [-4.364, 1.068, 6.195], [-3.106, 3.247, 6.195], [-1.848, 5.425, 6.195], [-0.59, 7.604, 6.195], [-3.169, 0.378, 5.5], [-1.911, 2.557, 5.5], [-0.653, 4.736, 5.5], [0.605, 6.915, 5.5], [-8.201, 0.378, 5.5], [-6.943, 2.557, 5.5], [-5.685, 4.736, 5.5], [-4.427, 6.915, 5.5], [-0.758, 0.439, 6.2], [0.5, 2.618, 6.2], [1.758, 4.796, 6.2], [3.016, 6.975, 6.2], [-5.79, 0.439, 6.2], [-4.532, 2.618, 6.2], [-3.274, 4.796, 6.2], [-2.016, 6.975, 6.2], [-3.836, 0.762, 7.734], [-2.578, 2.941, 7.734], [-1.32, 5.12, 7.734], [-0.063, 7.299, 7.734], [-8.868, 0.762, 7.734], [-7.61, 2.941, 7.734], [-6.352, 5.12, 7.734], [-5.094, 7.299, 7.734], [-1.221, 0.705, 7.754], [0.037, 2.884, 7.754], [1.295, 5.063, 7.754], [2.553, 7.242, 7.754], [-6.253, 0.705, 7.754], [-4.995, 2.884, 7.754], [-3.737, 5.063, 7.754], [-2.479, 7.242, 7.754], [-5.032, 0.0, 8.259], [-3.774, 2.179, 8.259], [-2.516, 4.358, 8.259], [-1.258, 6.537, 8.259], [0.0, 0.0, 8.259], [1.258, 2.179, 8.259], [2.516, 4.358, 8.259], [3.774, 6.537, 8.259], [-2.516, 0.0, 8.259], [-1.258, 2.179, 8.259], [0.0, 4.358, 8.259], [1.258, 6.537, 8.259], [-7.548, 0.0, 8.259], [-6.29, 2.179, 8.259], [-5.032, 4.358, 8.259], [-3.774, 6.537, 8.259], [-5.033, 0.001, 9.907], [-3.778, 2.181, 9.906], [-2.518, 4.358, 9.908], [-1.258, 6.537, 9.909], [-0.003, 0.001, 9.907], [1.254, 2.181, 9.904], [2.517, 4.357, 9.905], [3.776, 6.537, 9.91], [-2.524, 0.005, 9.743], [-1.27, 2.184, 9.735], [-0.007, 4.363, 9.732], [1.256, 6.54, 9.741], [-7.556, 0.005, 9.737], [-6.298, 2.182, 9.739], [-5.039, 4.362, 9.738], [-3.778, 6.54, 9.741], [-2.472, 1.427, 10.32], [-1.208, 3.602, 10.309], [0.057, 5.779, 10.314], [1.311, 7.959, 10.322], [-7.498, 1.423, 10.317], [-6.238, 3.6, 10.318], [-4.978, 5.781, 10.318], [-3.72, 7.959, 10.312], [-0.054, 1.482, 10.337], [1.21, 3.661, 10.335], [2.476, 5.834, 10.347], [3.726, 8.018, 10.347], [-5.082, 1.48, 10.342], [-3.824, 3.66, 10.343], [-2.56, 5.836, 10.351], [-1.308, 8.019, 10.337], [-3.076, 1.802, 12.762], [-1.804, 3.977, 12.7], [-0.542, 6.154, 12.673], [0.675, 8.313, 12.694], [-8.167, 1.793, 12.66], [-6.853, 3.916, 12.764], [-5.606, 6.13, 12.715], [-4.366, 8.333, 12.638], [-0.532, 1.762, 11.829], [0.739, 3.929, 11.821], [2.006, 6.099, 11.847], [3.252, 8.297, 11.851], [-5.538, 1.747, 11.837], [-4.29, 3.931, 11.835], [-3.046, 6.117, 11.861], [-1.78, 8.289, 11.836], [-4.417, 1.102, 12.715], [-3.18, 3.315, 12.755], [-1.865, 5.454, 12.726], [-0.627, 7.624, 12.626], [-9.475, 1.109, 12.668], [-8.229, 3.263, 12.692], [-6.941, 5.435, 12.761], [-5.665, 7.646, 12.7], [-1.968, 1.144, 11.84], [-0.709, 3.321, 11.812], [0.565, 5.486, 11.823], [1.821, 7.662, 11.847], [-6.984, 1.126, 11.846], [-5.738, 3.305, 11.83], [-4.49, 5.49, 11.832], [-3.221, 7.674, 11.83], [-8.914, 2.388, 14.598], [-6.37, 3.239, 14.781], [-8.203, 5.208, 14.76], [-1.836, 1.815, 14.738], [-3.653, 3.76, 14.801], [-5.61, 5.857, 14.792], [2.542, 7.834, 14.819], [-1.098, 4.499, 14.664], [-2.879, 6.477, 14.768], [-4.857, 8.48, 14.649], [-0.167, 7.209, 14.611], [-7.114, 0.476, 14.797], [-4.427, 1.136, 14.797], [-7.519, 2.02, 16.796], [-4.816, 2.701, 16.815], [-6.756, 4.696, 16.82], [-10.232, 1.37, 16.762], [-2.063, 3.363, 16.784], [-4.033, 5.399, 16.794], [-5.951, 7.408, 16.807], [0.598, 4.035, 16.738], [-1.312, 6.07, 16.788], [-3.262, 8.073, 16.789], [1.373, 6.706, 16.783], [-0.547, 8.715, 16.793], [-2.848, 0.692, 16.815], [-9.065, 2.474, 18.858], [-6.355, 3.144, 18.858], [-8.29, 5.156, 18.858], [-1.71, 1.804, 18.858], [-3.646, 3.815, 18.858], [-5.581, 5.826, 18.858], [2.547, 7.837, 18.858], [-0.936, 4.485, 18.858], [-2.872, 6.496, 18.858], [-4.807, 8.508, 18.858], [-0.162, 7.167, 18.858], [-7.129, 0.463, 18.858], [-4.42, 1.133, 18.858], [-7.516, 2.027, 20.986], [-4.807, 2.697, 20.986], [-6.742, 4.709, 20.986], [-10.226, 1.357, 20.986], [-2.097, 3.368, 20.986], [-4.033, 5.379, 20.986], [-5.968, 7.39, 20.986], [0.612, 4.038, 20.986], [-1.323, 6.05, 20.986], [-3.259, 8.061, 20.986], [1.386, 6.72, 20.986], [-0.549, 8.731, 20.986], [-2.872, 0.686, 20.986]]}, "notes_on_the_results": {"warnings": ["The ceramic's top, from which the height is taken, is at its highest C, and 0.20 Å above the bare face's. Of the atoms in its outer 1 Å, 14 of 32 C have risen by 0.10 to 0.21 Å. The rest have kept their heights within 0.1 Å.", "The film lies on a thinner slab than the surface energy is for, and wasn't tried on a thicker one."]}, "run_times": ["search of a film's placings with PET-MAD (180 atoms): 164 s on 16 vCPUs (AMD EPYC).", "r²SCAN+rVV10 relaxation of a slab, 5 runs (52 to 180 atoms): 55 to 457 s each on 16 vCPUs (AMD EPYC, Intel Xeon).", "r²SCAN+rVV10 levels of a slab (180 atoms): 271 s on 16 vCPUs (AMD EPYC)."]}